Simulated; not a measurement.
{"formula": "Zr2Te", "space_group": "Pnma", "property": "core-level shift in X-ray photoemission", "of": {"line": "Zr 3d", "reference": "zirconium, in space group 194"}, "method": {"name": "r²SCAN without spin–orbit coupling, with a core electron lifted to the Fermi level on one atom in a supercell of 108 atoms, and the valence electrons relaxed (ΔSCF). Our own script subtracts the reference crystal's result", "program": "VASP 6.6.1", "known_error": "In our tests on 43 lines of metals it missed the measured shifts by 0.3 eV on average, and Pd's and Pt's in intermetallics were about 0.6 too high."}, "notes": ["The sites of Zr are numbered as the structure lists them, and a value without a site is the mean over its atoms.", "A positive shift is a higher binding energy than the reference's. The initial-state part is from the level's depth in the ground state, and the screening part is positive where the hole is screened less well than in the reference. Satellites, vibrations and surfaces are left out.", "The level's depth is from the crystal's own cell, and the screening part from two runs of the supercell with the same settings, with the hole and without. There the hole's atom is a species of its own, and the others may have softer PAW files.", "The reference was calculated at its measured structure."], "values": {"binding_energy_from_the_fermi_level_eV": 179.11, "binding_energy_shift_eV": 0.31, "initial_state_part_eV": 0.38, "screening_part_eV": -0.07, "binding_energy_from_the_fermi_level_by_site_eV": {"Zr1": 178.69, "Zr2": 178.73, "Zr3": 179.17, "Zr4": 179.34, "Zr5": 179.29, "Zr6": 179.43}, "binding_energy_shift_by_site_eV": {"Zr1": -0.11, "Zr2": -0.07, "Zr3": 0.37, "Zr4": 0.54, "Zr5": 0.49, "Zr6": 0.63}, "initial_state_part_by_site_eV": {"Zr1": -0.09, "Zr2": -0.06, "Zr3": 0.42, "Zr4": 0.66, "Zr5": 0.6, "Zr6": 0.72}, "screening_part_by_site_eV": {"Zr1": -0.02, "Zr2": -0.01, "Zr3": -0.05, "Zr4": -0.12, "Zr5": -0.11, "Zr6": -0.09}, "counted_from": "the Fermi level", "reference_counted_from": "the Fermi level"}, "structure": {"cell": {"a": 20.027, "b": 3.863, "c": 10.722}, "sites": [["Zr", "4c", 0.0154, 0.25, 0.1089], ["Zr", "4c", 0.1043, 0.25, 0.8533], ["Zr", "4c", 0.1586, 0.25, 0.5425], ["Zr", "4c", 0.276, 0.25, 0.2487], ["Zr", "4c", 0.3545, 0.25, 0.5788], ["Zr", "4c", 0.4673, 0.25, 0.8891], ["Te", "4c", 0.1306, 0.25, 0.2808], ["Te", "4c", 0.2395, 0.25, 0.9636], ["Te", "4c", 0.4271, 0.25, 0.1617]], "relaxed_in": "r²SCAN", "starting_structure": "a calculated one from the Materials Project"}, "ground_state": {"method": "r²SCAN", "program": "our DFT code", "energy_above_hull_meV_per_atom": 1, "magnetic_order": "none"}, "run_times": {"this_property": ["VASP, r²SCAN ground state with its core levels, 2 runs: 45 s (2 atoms, 5,733 k-points) and 19 min (36 atoms, 112 k-points) on 16 vCPUs.", "VASP, r²SCAN ΔSCF core-level binding energy from a ground state and a core-hole run, 7 runs: from 9.2 min (36 atoms, 48 k-points) to 1.9 h (108 atoms, 12 k-points) on 16 vCPUs, summing to 8.8 h.", "Together these used 146 vCPU-hours.", "Its runs, timed or not, include those on its reference."]}}